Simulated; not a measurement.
{"formula": "RbCa2Nb3O10", "space_group": "P4/mmm", "property": "dielectric response", "method": {"name": "r²SCAN perturbation theory, at 0 K", "program": "dft", "known_error": "In our tests against measurements, in r²SCAN, electronic permittivities under 5, in transition metals' compounds, were typically 10% off (4 crystals)."}, "notes": ["The indices and the reflectance, at normal incidence, hold well below the gap and above the vibrations, and the polarisability is by Clausius and Mossotti's relation. A single permittivity is a mean over directions, and the single index and the reflectance follow from the mean electronic permittivity. The principal indices are listed lowest first, and the birefringence is their spread.", "Tensors have x along a and y in the plane of a and b, and a Born tensor is that of the atom at its site's listed position, with a row for each direction of the field. An element's sites are numbered in the structure's order.", "The listed frequencies are harmonic, at Γ and transverse, with each degenerate set given once, and a negative one is imaginary. Stability away from Γ wasn't calculated.", "The remaining notes are on the crystal's structure and ground state.", "A real form can lie above another if it is made at high pressure or temperature. DFT can also misrank two forms, as r²SCAN puts rutile above anatase, and hcp Co above bcc.", "The gap in r²SCAN is typically 20 to 30% too narrow, by our tests."], "caution": "Some of these results are doubtful; see the notes after them.", "structure": {"cell": {"a": 3.907, "c": 15.058}, "sites": [["Rb", "1a", 0, 0, 0], ["Ca", "2g", 0, 0, 0.3506], ["Nb", "1d", 0.5, 0.5, 0.5], ["Nb", "2h", 0.5, 0.5, 0.2179], ["O", "2e", 0, 0.5, 0.5], ["O", "2h", 0.5, 0.5, 0.1005], ["O", "2h", 0.5, 0.5, 0.3708], ["O", "4i", 0, 0.5, 0.2464]], "relaxed_in": "r²SCAN", "starting_structure": "a calculated one from the Materials Project"}, "values": {"static_permittivity": null, "electronic_permittivity": 4.19, "ionic_permittivity": null, "refractive_index": 2.05, "principal_refractive_indices": [1.945, 2.096, 2.096], "birefringence": 0.151, "reflectance_below_the_gap": 0.118, "electronic_polarisability_Å3_per_formula_unit": 28.3, "static_permittivity_tensor": null, "electronic_permittivity_tensor": [[4.39, 0, 0], [0, 4.39, 0], [0, 0, 3.78]], "born_charges_e": [{"site": "Rb", "mean": 1.45, "tensor": [[1.24, 0, 0], [0, 1.24, 0], [0, 0, 1.89]]}, {"site": "Ca", "mean": 2.36, "tensor": [[2.52, 0, 0], [0, 2.52, 0], [0, 0, 2.03]]}, {"site": "Nb1", "mean": 7.51, "tensor": [[8.43, 0, 0], [0, 8.43, 0], [0, 0, 5.66]]}, {"site": "Nb2", "mean": 6.54, "tensor": [[7.13, 0, 0], [0, 7.13, 0], [0, 0, 5.36]]}, {"site": "O1", "mean": -3.11, "tensor": [[-6.48, 0, 0], [0, -1.73, 0], [0, 0, -1.14]]}, {"site": "O2", "mean": -1.92, "tensor": [[-1.1, 0, 0], [0, -1.1, 0], [0, 0, -3.56]]}, {"site": "O3", "mean": -2.57, "tensor": [[-1.94, 0, 0], [0, -1.94, 0], [0, 0, -3.84]]}, {"site": "O4", "mean": -2.89, "tensor": [[-5.52, 0, 0], [0, -1.83, 0], [0, 0, -1.31]]}], "infrared_active_frequencies_cm-1": [-128, 39, 57, 73, 98, 159, 170, 193, 197, 219, 386, 442, 574, 638, 660, 896], "permittivity_that_each_adds": null, "other_optical_frequencies_cm-1": [33, 109, 110, 180, 182, 193, 217, 281, 296, 296, 469, 576, 772, 938], "highest_polar_longitudinal_frequency_cm-1": 932}, "ground_state": {"method": "r²SCAN", "program": "dft", "energy_above_hull_meV_per_atom": 46, "magnetic_order": "none"}, "notes_on_the_results": {"notes": ["The static permittivity is too unsure to count as a result. A vibration at Γ is imaginary, at 128i cm⁻¹, so in r²SCAN the crystal would distort, unless zero-point motion or heat holds it. The ions' response holds only at a minimum. Moving the atoms along the vibration at 128i cm⁻¹ would lower the space group to Amm2 or Pmm2, or further, depending on how its components are combined. From the electrons and the real vibrations alone, the static permittivity would be 54.7 in the plane of a and b and 20.2 along c, with a mean of 43.2. That leaves out a polar vibration that came out imaginary or at zero, so a real crystal's value may be far higher for a field along that vibration's dipole.", "The lowest optical vibration's kinetic energy is 79% O and 18% Ca, and the highest one's 85% O and 15% Nb.", "By site, the lowest vibration's kinetic energy is 73% O1 and 18% Ca.", "The structure's symmetry forbids piezoelectricity.", "The remaining notes are on the crystal's structure and ground state.", "The crystal lies 46 meV per atom above another structure of this formula, one from OQMD in space group Pc."]}, "run_times": {"this_property": ["r²SCAN DFPT Γ-point phonons, permittivity and Born charges with their ground state (16 atoms, 64 k-points, further k-points of its own for the field's response): 58 s on 16 vCPUs (Intel Xeon)."]}}